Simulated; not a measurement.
{"formula": "Cs2Ag2CdCl6", "space_group": "R-3m", "property": "band gap", "method": {"name": "HSE06, without phonons or spin–orbit coupling, but for the values that name the coupling", "program": "dft", "known_error": "In our tests on 80 compounds of Cu or Ag, HSE06 missed the measured gap by 0.35 eV on average, and was usually too narrow."}, "structure": {"cell": {"a": 7.761, "c": 19.059}, "sites": [["Cs", "6c", 0, 0, 0.2367], ["Ag", "6c", 0, 0, 0.4255], ["Cd", "3a", 0, 0, 0], ["Cl", "18h", 0.1511, 0.8489, 0.0859]], "relaxed_in": "r²SCAN+rVV10", "starting_structure": "a calculated one from the Alexandria database"}, "values": {"band_gap_eV": 3.25, "gap_type": "direct", "valence_top_at": "Γ", "conduction_bottom_at": "Γ", "least_direct_gap_eV": 3.25, "band_gap_with_spin_orbit_eV": 3.18}, "ground_state": {"method": "r²SCAN+rVV10", "program": "dft", "energy_above_hull_meV_per_atom": 64, "band_gap_eV": 2.36, "magnetic_order": "none"}, "notes_on_the_results": {"notes": ["The gap with spin–orbit coupling is HSE06's, less the 0.07 eV that the coupling takes from the gap in r²SCAN on this structure."]}, "run_times": {"this_property": ["HSE06 single point with band energies (11 atoms, 3×3×3 k-mesh, bands at 3 k-points): 16 s on 16 vCPUs (Intel Xeon).", "r²SCAN single point, 2 runs (11 atoms): 8 s (3×3×3 k-mesh) and 15 s (5×5×5 k-mesh) on 4 vCPUs (Intel Xeon).", "r²SCAN single point with band energies, 2 runs (11 atoms, 3×3×3 k-mesh): 9 s (bands at 3 k-points) and 18 s (bands at 39 k-points) on 4 vCPUs (Intel Xeon).", "r²SCAN+SOC single point with band energies (11 atoms, 3×3×3 k-mesh, with a search for the band edges over many further k-points): 9 s on 16 vCPUs (Intel Xeon).", "Together these used 10 vCPU-minutes.", "Of these, the runs added for a study of the band edges with spin–orbit coupling (methods run: r²SCAN, r²SCAN+SOC) used 5.7 vCPU-minutes.", "A calculation may also rest on runs that weren't added for it."]}}